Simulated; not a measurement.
{"formula": "Pd15AuSn4", "space_group": "P4/mmm", "property": "electric field gradients and quadrupole couplings", "method": {"name": "r²SCAN", "program": "our DFT code", "known_error": "These runs use's own PAW data, which differ from the ground state's."}, "notes": ["The gradients are for atoms at rest. Vzz is the tensor's principal value of largest size. A coupling is the size of eQVzz/h, for the isotope's tabulated quadrupole moment Q (Stone, IAEA, INDC(NDS)-0833, 2021). A site's number counts its element's sites in the structure's order.", "Spin–orbit coupling is left out, which can move the gradients at and beside Au and Sn. In our tests it moved some heavy elements' by next to nothing, and Bi's in Bi₂Se₃ by over half."], "structure": {"cell": {"a": 4.002, "c": 19.884}, "sites": [["Pd", "1a", 0, 0, 0], ["Pd", "2e", 0, 0.5, 0.5], ["Pd", "2g", 0, 0, 0.2001], ["Pd", "2g", 0, 0, 0.3996], ["Pd", "4i", 0, 0.5, 0.1003], ["Pd", "4i", 0, 0.5, 0.299], ["Au", "1c", 0.5, 0.5, 0], ["Sn", "2h", 0.5, 0.5, 0.1967], ["Sn", "2h", 0.5, 0.5, 0.3992]], "relaxed_in": "r²SCAN", "starting_structure": "a calculated one from the Alexandria database"}, "values": {"sites": {"Pd1": {"Vzz_1e21_V_per_m2": 2.43, "asymmetry": 0.0, "isotope": "105Pd", "quadrupole_coupling_size_MHz": 38.7, "highest_NQR_line_MHz": 11.6}, "Pd2": {"Vzz_1e21_V_per_m2": -8.23, "asymmetry": 0.0, "isotope": "105Pd", "quadrupole_coupling_size_MHz": 131, "highest_NQR_line_MHz": 39.4}, "Pd3": {"Vzz_1e21_V_per_m2": -7.32, "asymmetry": 0.0, "isotope": "105Pd", "quadrupole_coupling_size_MHz": 117, "highest_NQR_line_MHz": 35.0}, "Pd4": {"Vzz_1e21_V_per_m2": -8.0, "asymmetry": 0.0, "isotope": "105Pd", "quadrupole_coupling_size_MHz": 128, "highest_NQR_line_MHz": 38.3}, "Pd5": {"Vzz_1e21_V_per_m2": -3.03, "asymmetry": 0.24, "isotope": "105Pd", "quadrupole_coupling_size_MHz": 48.4, "highest_NQR_line_MHz": 14.4}, "Pd6": {"Vzz_1e21_V_per_m2": -8.46, "asymmetry": 0.06, "isotope": "105Pd", "quadrupole_coupling_size_MHz": 135, "highest_NQR_line_MHz": 40.5}, "Au": {"Vzz_1e21_V_per_m2": 2.36, "asymmetry": 0.0, "Vzz_axis": "along c", "isotope": "197Au", "quadrupole_coupling_size_MHz": 31.2, "highest_NQR_line_MHz": 15.6}, "Sn1": {"Vzz_1e21_V_per_m2": -1.97, "asymmetry": 0.0}, "Sn2": {"Vzz_1e21_V_per_m2": -0.19, "asymmetry": 0.0}}}, "ground_state": {"method": "r²SCAN", "program": "our DFT code", "energy_above_hull_meV_per_atom": 18, "magnetic_order": "none"}, "notes_on_the_results": {"notes": ["By Löwdin's projections in our DFT code, Au's d orbitals hold 9.69 electrons, and dxy + dx²−y² − (dxz + dyz)/2 − dz² is 0.00, with z along the axis of Vzz. These counts move charge from anions to cations, so they compare only between sites with like neighbours, and to about 0.03 electron. A positive imbalance makes Vzz more positive, but uneven p orbitals, which aren't counted, often outweigh it.", "The gradient at Pd1, Pd2, Pd3, Pd4, Pd5 and Pd6 is what is left of large parts that cancel. In our repeats of gradients over 0.3 × 10²¹ V/m² that passed our other checks, our DFT code's and VASP's sizes differed by over a quarter at 3 of 36 sites of Pd.", "The gradient at Au is less sure than the known error says. Those of linear gold(I) were 11 to 38% too small, and those of square-planar gold(III) up to 1.9 mm/s off, most of all where the measured one is near zero.", "At Pd1, Pd2, Pd3, Pd4, Pd5, Pd6, Sn1 and Sn2, a coarser mesh of k-points may change the gradient by up to a quarter, or by 0.04 × 10²¹ V/m² where it is small."]}, "run_times": {"this_property": ["Our DFT code, r²SCAN single point with electric field gradients (20 atoms, 576 k-points): 2.4 min on 4 vCPUs (Intel Xeon).", "Our DFT code, r²SCAN single point with electric field gradients on a coarser k-mesh as a check (20 atoms, 288 k-points): 2.5 min on 4 vCPUs (Intel Xeon).", "Our DFT code, r²SCAN single point (20 atoms, 676 k-points): 58 s on 16 vCPUs (Intel Xeon).", "Together these used 35 vCPU-minutes."]}}